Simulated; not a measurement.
{"formula": "Au(SeO3)Cl", "space_group": "P-1", "property": "point defect", "of": {"defect": "Au vacancy", "site": ["Au", "1a", 0, 0, 0]}, "method": {"name": "r²SCAN+rVV10 supercell at one k-point, searched from several starting structures in PBEsol, corrected for its size, and set against HSE06's band edges", "program": "VASP 6.6.1, with our DFT code for the band edges and the permittivity, and pydefect 0.10.1 for the correction"}, "notes": ["Charges from +1 to −3 were calculated, in a supercell of 72 atoms whose images lie 10.8 Å apart. There, at one mean-value k-point, away from Γ, VASP relaxed 34 defect structures with PBEsol, and then, with r²SCAN+rVV10, the best at each charge that the defect held. A relaxation stops, often at its first step in the second functional, once it is predicted to gain under 4 meV more in the first or 8 meV in the second, and that gain is counted. One that runs out of steps may have up to 50 meV left. The size correction (after Kumagai and Oba) uses a static permittivity of 4.0 to 8.3 by axis. Of three sites it is on the one that is lowest at a charge of −3, by 0.57 and 0.85 eV in PBEsol. Its other charges were started only there, and on another site its levels may differ.", "The remaining notes are on the crystal's structure and ground state.", "In our tests on compounds of Rh, Ir, Pd, Pt or Au with oxygen or a halogen, the gap in r²SCAN+rVV10 was typically 30 to 50% narrower than HSE06's, which may itself be too wide."], "values": {"host_band_gap_eV": 2.75, "stable_charges": [1, -1, -3], "further_charges_may_be_stable": true, "transition_levels": [{"charges": "+1/-1", "above_valence_band_eV": 1.4, "below_conduction_band_eV": 1.36}, {"charges": "-1/-3", "above_valence_band_eV": 2.52, "below_conduction_band_eV": 0.23}], "formation_energy_with_fermi_level_at_valence_band_top_eV": {"+1": 2.42, "0": 3.93, "-1": 5.22, "-2": 7.82, "-3": 10.27}, "formation_energy_with_fermi_level_in_mid_gap_eV": 3.8, "growth_for_these_energies": {"chemical_potentials_from_elements_at_0_K_eV": {"Au": 0.0}, "in_equilibrium_with": ["elemental Au", "solid SeO₂ from the Materials Project"]}, "capture_of_a_carrier": {"charge_before": 0, "captures": "electron", "zero_phonon_line_eV": 1.47, "relaxation_energy_eV": 0.41, "mean_phonon_energy_meV": 55, "huang_rhys_factor": null, "classical_barrier_to_nonradiative_capture_eV": null, "emission_peak_if_radiative_eV": 1.06, "emission_width_at_300_K_eV": 0.4}}, "structure": {"cell": {"a": 4.171, "b": 9.725, "c": 10.543, "alpha": 80.25, "beta": 87.65, "gamma": 86.92}, "sites": [["Au", "1a", 0, 0, 0], ["Au", "1b", 0, 0, 0.5], ["Au", "2i", 0.003, 0.5801, 0.1864], ["Se", "2i", 0.2212, 0.7134, 0.8982], ["Se", "2i", 0.3072, 0.1337, 0.7263], ["Cl", "2i", 0.2719, 0.1992, 0.432], ["Cl", "2i", 0.357, 0.497, 0.654], ["O", "2i", 0.0288, 0.7628, 0.2457], ["O", "2i", 0.0864, 0.0043, 0.6831], ["O", "2i", 0.0695, 0.3982, 0.1261], ["O", "2i", 0.0886, 0.1706, 0.0699], ["O", "2i", 0.3447, 0.6468, 0.0502], ["O", "2i", 0.3766, 0.0459, 0.8788]], "relaxed_in": "r²SCAN+rVV10", "starting_structure": "a measured one from the Crystallography Open Database"}, "ground_state": {"method": "r²SCAN+rVV10", "program": "our DFT code", "energy_above_hull_meV_per_atom": 0, "magnetic_order": "none"}, "notes_on_the_results": {"notes": ["Aligned by the mean electrostatic potential, HSE06's valence-band top lies 0.65 eV below r²SCAN+rVV10's, and its conduction-band bottom 0.46 eV above r²SCAN+rVV10's, whose gap is 1.65 eV with the supercell's settings. These values leave out spin–orbit coupling, which hardly changes the ground state's gap. Unless it is said below, a deep level stays put while those edges move, so its depth changes by that edge's shift.", "The level (+1/−1) takes more than one electron at once (negative U), and there the charge 0 lies 0.11 eV higher. The level (−1/−3) takes more than one electron at once, but there the charge −2 lies 0.08 eV higher, so near that a negative U isn't shown.", "At a charge of −3, its 4 nearest O (at first 1.99 Å away) move by up to 0.3 Å outwards. At a charge of −1, one O atom nearby moves 1.6 Å towards the site, and then has 1 O at 1.44 Å. At a charge of +1, its 4 nearest O (at first 1.99 Å away) move by 0.2 to 0.4 Å inwards, and 4 atoms have between them formed 2 O–O bonds of 1.47 Å.", "By these energies the crystal can't form from Cl₂ and O₂ at 1000 K and 1 bar (−1.20 eV for Cl and −1.10 eV for O), so the growth that needs the least of those gases is taken, whether or not it is the best.", "At a charge of 0 the defect can capture an electron from the conduction-band bottom, which frees 1.47 eV. The atoms then move, by 3.5 amu^½ Å in mass-weighted distance, and give 0.41 eV to phonons, so the emission peaks at 1.06 eV. Of that relaxation, 0.10 eV is the correction for the cell's size, mostly for the ions' polarisation beyond it. The motion and its forces are only those within the cell. By the forces that set off that motion, the phonons' mean energy is 55 meV. That makes the band 0.35 eV wide at half its height in the cold, and 0.40 eV at 300 K. The classical barrier to capture and the Huang–Rhys factor are too sensitive to the small forces that were left on the initial structure to be given. Any error in HSE06's gap passes into these energies. This capture is at the level (0/−1), 1.28 eV above the valence-band top and 1.47 eV below the conduction-band bottom. That isn't among the levels above, since the state at a charge of 0 misses being stable by 0.11 eV where it comes nearest. In that state, with one unpaired electron and 39% of the atoms' spin on one O, one O atom nearby moves 1.8 Å, into the empty site, and then has 1 O at 1.43 Å. Stiff modes rule the phonons' mean energy, and far softer ones the atoms' motion, so a Huang–Rhys factor made from that energy couldn't be trusted. In our tests in GaN, this method's emission peaks were 0.15 to 0.9 eV too low.", "At a charge of +1 and 0 at least one starting structure didn't settle, or rearranged the whole cell, and is left out. At a charge of −1 or above, the vacancy's holes can bond the anions around it in many ways. So further starting structures brought those anions together, or moved one towards the empty site. The most promising new structures, if any, were also relaxed in r²SCAN+rVV10, and count where it finds them clearly lower. A still lower one isn't ruled out. That near the conduction-band bottom, and at so high a charge, (−1/−3) may not lie in the gap at all, given the error of the correction for the cell's size.", "The size correction reaches 2.9 eV, so the energy at a charge of −3 is less sure. The level (−1/−3) lies inside r²SCAN's own conduction band, and would leave the gap if it moved with that edge to HSE06's. Only the nearest neighbours are listed, so longer bonds may be left out. HSE06 often makes so wide a gap too narrow, by a few tenths of an eV or, in the widest, by over 2 eV, so levels may lie further from one edge or both than is given, and one just inside the true gap may be missed. The edges' error also passes into the formation energies of charged states, and of those with a shallow or localised carrier."], "on_the_method": {"known_error": "This sort of defect wasn't checked systematically, but donors' levels deeper than 0.1 eV were 0.4 eV from measured ones on average, and anion vacancies' 0.6 eV; formation energies were 0.5 eV off for Schottky and Frenkel pairs, nearly all in halides, and a like calculation of neutral oxygen vacancies was 0.8 eV off."}}, "run_times": {"this_property": ["Our DFT code, r²SCAN single point (24 atoms, 24 k-points): 25 s on 4 vCPUs (AMD EPYC).", "Our DFT code, r²SCAN single point (24 atoms, 96 k-points): 20 s on 16 vCPUs (AMD EPYC).", "Our DFT code, r²SCAN single point with band energies, 3 runs (24 atoms, 24 k-points): from 13 s (bands at 30 k-points) to 21 s (bands at 109 k-points) on 16 vCPUs (AMD EPYC), summing to 54 s.", "Our DFT code, HSE06 single point with band energies (24 atoms, 24 k-points, bands at 1 k-point): 4.6 min on 16 vCPUs (Intel Xeon).", "Our DFT code, r²SCAN single point with band energies (24 atoms, 56 k-points, bands at 4 k-points): 14 s on 16 vCPUs (Intel Xeon).", "Our DFT code, r²SCAN DFPT Γ-point phonons, permittivity and Born charges with their ground state (24 atoms, 40 k-points, further k-points of its own for the field's response): 4.0 min on 16 vCPUs (Intel Xeon).", "pydefect, finite-size charge corrections, 44 runs: 1 to 5 s each on 4 vCPUs, summing to 2.0 min.", "Its runs, timed or not, include those on the perfect crystal, and any on an element, but not those behind its hull of competing phases."]}}